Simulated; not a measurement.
{"formula": "Rb3CePr2S6", "space_group": "C2/m", "property": "effective masses", "method": {"name": "r²SCAN+rVV10 without spin–orbit coupling or phonons, as the bare bands' conductivity masses, averaged over each edge's carriers at 300 K", "program": "Our DFT code and BoltzTraP2 26.3.1", "known_error": "We have no test on magnets or on bands as narrow as its holes', whose masses depend strongly on the functional, and whose real carriers often hop as small polarons."}, "notes": ["A carrier's mass is the harmonic mean over directions.", "The distance to the next band is the least at one k-point, among the states within 0.1 eV of the edge.", "A density-of-states mass is that of one band with both spins which would hold as many carriers.", "Real 4f levels, which are left out, can lie within the gap, and then take the place of a band edge.", "The moments are held in their order, which a real crystal may have lost at 300 K. Another order, even of nearly the same energy, can halve or double a heavy mass.", "Values are capped at 50 mₑ. A heavier mass is only rough, and the interpolation's noise can make it far too light.", "Coordinates of k are in the reciprocal axes of the conventional cell.", "The remaining notes are on the crystal's structure and ground state.", "Pr is calculated as trivalent, with its 4f electrons held in the core, so their moment and levels are left out. Its PAW file is pslibrary's, regenerated with an added f projector that was set by agreement with VASP.", "r²SCAN leaves the 4f electron of trivalent Ce at the Fermi level, which can make an insulator a metal. A partly filled 4f shell has several states in r²SCAN, and a calculation can end in one that is up to 0.1 eV per atom above the lowest.", "Beside the open 4f shell of trivalent Ce, Eu or Yb, the gap in r²SCAN+rVV10 usually opens at the 4f levels, and was 4 to 8 times too narrow in our tests on five oxides.", "r²SCAN+rVV10 can choose the wrong magnetic order, or give one to a crystal that really has none."], "caution": "Some of these results are doubtful; see the notes after them.", "structure": {"cell": {"a": 7.332, "b": 12.699, "c": 8.004, "beta": 107.78}, "sites": [["Rb", "2a", 0, 0, 0], ["Rb", "4g", 0, 0.3331, 0], ["Ce", "2d", 0, 0.5, 0.5], ["Pr", "4h", 0, 0.1666, 0.5], ["S", "4i", 0.2346, 0, 0.7011], ["S", "8j", 0.2332, 0.3338, 0.7008]], "relaxed_in": "r²SCAN+rVV10", "starting_structure": "a calculated one from the Alexandria database"}, "values": {"electron_mass_mₑ": 0.68, "electron_masses_by_direction_mₑ": {"along b": 0.65, "along a": 0.65, "normal to the ab plane": 0.74}, "electron_density_of_states_mass_mₑ": 1.1, "effective_density_of_conduction_states_at_300_K_per_cm3": 2.7e+19, "conduction_bottom_at": "zone-boundary point k = (0, 1, 0)", "distance_to_the_next_conduction_band_of_its_spin_eV": 0.19, "distance_to_the_conduction_bottom_of_the_other_spin_eV": 0.05, "hole_mass_mₑ": "over 50", "hole_masses_by_direction_mₑ": {"at 13° from a": "over 50", "along b": "over 50", "at 13° from the normal to the ab plane": "over 50"}, "hole_density_of_states_mass_mₑ": 19, "effective_density_of_valence_states_at_300_K_per_cm3": 2e+21, "valence_top_at": "Γ", "distance_to_the_next_valence_band_of_its_spin_eV": 1.96, "distance_to_the_valence_top_of_the_other_spin_eV": 1.94}, "ground_state": {"method": "r²SCAN+rVV10", "program": "our DFT code", "energy_above_hull_meV_per_atom": 0, "magnetic_order_without_the_4f_moments_of_Pr": "ferromagnetic", "kind_of_order_is_decided_in_this_method": false}, "notes_on_the_results": {"notes": ["The valence band comes within 0.02 eV of its top at the zone-boundary point k = (0, 1, 0) too.", "Holes, whose edge lies at Γ: 550 mₑ at 13° from a, 610 along b and 1100 at 13° from the normal to the ab plane, with a harmonic mean of 690. Their band comes within 0.02 eV of that edge at the zone-boundary point k = (0, 1, 0), where the gap counts as direct. Their density-of-states mass, that of one band with both spins which would hold as many carriers as all their valleys do, is 18.6 mₑ. At the edge's own wavevector, the next band of its spin lies 1.96 eV lower. Among the states within 0.1 eV of the edge, that vertical distance is no smaller. The other spin's edge lies about 1.94 eV lower.", "The gap of these bands, 0.71 eV, is well under HSE06's, 2.89, so their edges may be other states than the real ones, or have other shapes.", "The conduction band may be cerium's 4f, which r²SCAN misplaces.", "The remaining notes are on the crystal's structure and ground state.", "The magnetic order is undecided, since the lowest states are too close to rank with confidence. The spins lie 7.3 Å or more apart and hardly couple, so they would be paramagnetic at all but the lowest temperatures."]}, "run_times": {"this_property": ["Our DFT code, r²SCAN+rVV10 single point with band energies, 6 runs (12 atoms, 108 k-points, spin-polarised): from 47 s (bands at 32 k-points) to 2.5 min (bands at 320 k-points) on 16 vCPUs (Intel Xeon), summing to 9.2 min.", "BoltzTraP2, band interpolation and Boltzmann transport (12 atoms, 9 bands, 588 irreducible k-points): 35 s on 4 vCPUs (AMD EPYC).", "Together these used 2.5 vCPU-hours."]}}